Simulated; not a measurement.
{"formula": "C10H9AgF3N3O3S", "space_group": "P-1", "property": "orbital make-up of the electronic states", "method": {"name": "r²SCAN+rVV10, with Löwdin's projections of the states", "program": "our DFT code", "known_error": "In our tests on 61 crystals, our DFT code and VASP agreed within 0.05 eV on a centre and 1 point on a share nine times in ten, but another choice of orbitals often changes a share by 10 to 60% of itself, and typically moves a centre by 0.1 eV, or by 0.3 for an early metal's d and 0.7 for a metal's p."}, "notes": ["Our DFT code projects the states on free atoms' orbitals, made orthogonal by Löwdin's method, and our own script averages over energy, so counts and shares are approximate.", "A shell's centre is the mean energy of the middle 80% of its filled states, over all its element's atoms, and its marks are the means around their 10% and 90% points. Its count includes its share of the bonds, so a formally empty shell has one too.", "Energies are from the valence-band top, and states are counted down to −12 eV. A shell may have gaps between its marks, so its centre is a mean and needn't be a level. Weight in a distant band can pull a mark far out, and the centre too.", "The shares of the highest filled and the lowest empty state are means over any states that are degenerate with them. Those within 0.3 eV can differ, since a flatter band nearby can outweigh that state.", "The rest of the states lies in shells that aren't named, such as most elements' outer s, or in no orbital, as between the atoms. Most metals' empty p shells aren't projected on, so their neighbours' counts and shares take in part of that weight.", "The remaining notes are on the crystal's structure and ground state.", "r²SCAN+rVV10 puts Cu's and Ag's filled d levels too high, so such a compound's gap is typically 0.6 to 1.1 eV too narrow, and can close."], "caution": "Some of these results are doubtful; see the notes after them.", "structure": {"cell": {"a": 7.599, "b": 7.922, "c": 11.637, "alpha": 89.06, "beta": 97.56, "gamma": 110.47}, "sites": [["Ag", "2i", 0.1601, 0.413, 0.2271], ["C", "2i", 0.1067, 0.8019, 0.163], ["C", "2i", 0.154, -0.0064, 0.1806], ["C", "2i", 0.1576, 0.642, 0.5998], ["C", "2i", 0.1948, 0.7529, 0.0655], ["C", "2i", 0.2033, 0.1643, 0.5975], ["C", "2i", 0.249, 0.8655, 0.974], ["C", "2i", 0.2887, 0.5378, 0.9875], ["C", "2i", 0.3262, 0.706, 0.5446], ["C", "2i", 0.3265, 0.8095, 0.8868], ["C", "2i", 0.3463, 0.6418, 0.8933], ["O", "2i", 0.3202, 0.2219, 0.8189], ["O", "2i", 0.4844, 0.8651, 0.3036], ["O", "2i", 0.505, 0.563, 0.3162], ["N", "2i", 0.0227, 0.5935, 0.6444], ["N", "2i", 0.1903, 0.1464, 0.1941], ["N", "2i", 0.2148, 0.5912, 0.0724], ["H", "2i", 0.0484, 0.2593, 0.8517], ["H", "2i", 0.1546, 0.749, 0.2438], ["H", "2i", 0.234, 0.9965, 0.9706], ["H", "2i", 0.313, 0.8009, 0.478], ["H", "2i", 0.3037, 0.4068, 0.9967], ["H", "2i", 0.3721, 0.8977, 0.8159], ["H", "2i", 0.4056, 0.5913, 0.8276], ["H", "2i", 0.4477, 0.7738, 0.6094], ["H", "2i", 0.35, 0.5935, 0.5046], ["S", "2i", 0.4065, 0.2488, 0.7128], ["F", "2i", 0.0745, 0.2419, 0.6068], ["F", "2i", 0.1185, 0.9862, 0.6052], ["F", "2i", 0.2595, 0.1977, 0.4927]], "relaxed_in": "r²SCAN+rVV10", "starting_structure": "a measured one from the Crystallography Open Database"}, "values": {"filled_shells": {"Ag 4d": {"electrons_per_atom": 9.8, "centre_eV": -1.15, "lower_mark_eV": -3.6, "upper_mark_eV": -0.2}, "C 2p": {"electrons_per_atom": 2.6, "centre_eV": -5.13, "lower_mark_eV": -9.3, "upper_mark_eV": -1.5}, "O 2p": {"electrons_per_atom": 4.9, "centre_eV": -3.1, "lower_mark_eV": -6.6, "upper_mark_eV": -0.9}, "N 2p": {"electrons_per_atom": 3.6, "centre_eV": -3.94, "lower_mark_eV": -7.1, "upper_mark_eV": -1.5}, "H 1s": {"electrons_per_atom": 0.6, "centre_eV": -5.48, "lower_mark_eV": -8.6, "upper_mark_eV": -2.8}, "S 3p": {"electrons_per_atom": 1.4, "centre_eV": -6.31, "lower_mark_eV": -10.0, "upper_mark_eV": -4.5}, "F 2p": {"electrons_per_atom": 5.1, "centre_eV": -6.15, "lower_mark_eV": -9.6, "upper_mark_eV": -4.3}}, "shares_within_0.3_eV_of_the_valence_band_top_percent": {"Ag 4d": 55, "N 2p": 21, "C 2p": 9, "O 2p": 3, "H 1s": 2, "the rest": 9}, "shares_within_0.3_eV_of_the_conduction_band_bottom_percent": {"C 2p": 66, "N 2p": 25, "H 1s": 3, "Ag 4d": 1, "the rest": 6}, "shares_of_the_highest_filled_state_percent": {"Ag 4d": 54, "N 2p": 22, "C 2p": 9, "O 2p": 4, "H 1s": 2, "the rest": 10}, "shares_of_the_lowest_empty_state_percent": {"C 2p": 65, "N 2p": 26, "H 1s": 3, "Ag 4d": 1, "the rest": 6}}, "ground_state": {"method": "r²SCAN+rVV10", "program": "our DFT code", "energy_above_hull_meV_per_atom": 324, "magnetic_order": "none"}, "notes_on_the_results": {"notes": ["What a shell has below the lowest energy that is counted, as in the 2s bands of N, O and F, is left out, so its count can be short. That limit may run through a band here, so the marks and centres of S 3p may depend on it.", "The remaining notes are on the crystal's structure and ground state.", "Its volume ends 7% smaller than in the measured structure from which it began. The calculation leaves out thermal and zero-point expansion."]}, "run_times": {"this_property": ["Our DFT code, r²SCAN+rVV10 single point with density of states (60 atoms, 48 k-points, 320-point k-mesh for the density of states): 3.3 min on 16 vCPUs (AMD EPYC)."]}}